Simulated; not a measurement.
{"formula": "Rb4Pa3UO12", "space_group": "Im-3m", "property": "relaxed structure and formation energy", "method": {"name": "r²SCAN", "program": "dft", "known_error": "On compounds of Pa to Cm in our tests, with or without rVV10, it missed over 50 measured formation enthalpies by 0.07 to 0.08 eV per atom and 147 volumes by 2.2% on average. Its competing phases and elements may have used any of our builds. Put on one zero, their energies agreed within 0.13 meV per atom in nine of ten, but about one magnetic run in fifty ended in another state."}, "notes": ["A learned potential took the relaxation's first steps, and DFT finished it. No distortion of lower symmetry was looked for, except any that an order of spins or orbitals brings, so the crystal may be unstable against one.", "The values with spin–orbit coupling rest on a further run, with no atom moved and the spins started along c. All the others leave it out. With Pa to Cm we haven't tested the coupling's effect on the formation energy against measurement, and it can differ much between functionals and between programs.", "The hull is built from a list of measured and predicted phases of these elements, in the same method. Most of those were relaxed by a learned potential and then loosely by DFT, which in a few left the potential's cell as it was.", "In our tests the cohesive energies of Th to Cm missed by up to 1 eV per atom.", "A label such as O1 counts that element's sites, in the structure's order.", "The formation energy is relative to bcc Rb, tetragonal Pa, α-U and O₂ molecules.", "Our list of phases has no other structure of this formula, so none was compared.", "Few compounds of Pa have been made, so a missing competing phase is likelier than usual.", "A partly filled 5f shell has several states in r²SCAN, and a calculation can end in one that is up to 0.1 eV per atom above the lowest, with another gap and another ranking of the magnetic orders.", "The moments on uranium are the spins alone, without the orbital moment, which opposes the spin and is usually as large or larger. The real moments on uranium, and their order, may be quite different, or they may vanish.", "Protactinium and uranium have no stable isotopes, so this crystal is radioactive.", "With spin–orbit coupling a gap in r²SCAN is usually too narrow, so it needn't be nearer the real one than the gap without.", "r²SCAN can choose the wrong magnetic order, or give one to a crystal that really has none."], "caution": "Some of these results are doubtful; see the notes after them.", "structure": {"cell": {"a": 8.738}, "sites": [["Rb", "8c", 0.25, 0.25, 0.25], ["Pa", "6b", 0, 0.5, 0.5], ["U", "2a", 0, 0, 0], ["O", "12d", 0.25, 0, 0.5], ["O", "12e", 0.2486, 0, 0]], "relaxed_in": "r²SCAN", "before_relaxation": {"source": "a calculated one from the Alexandria database", "space_group": "Im-3m", "cell": {"a": 8.795}, "sites": [["Rb", "8c", 0.25, 0.25, 0.25], ["Pa", "6b", 0, 0.5, 0.5], ["U", "2a", 0, 0, 0], ["O", "12d", 0.25, 0, 0.5], ["O", "12e", 0.2486, 0, 0]]}}, "values": {"formation_energy_eV_per_atom": -3.312, "energy_above_hull_meV_per_atom": 1, "cohesive_energy_eV_per_atom": 6.4, "band_gap_eV": 1.8, "density_g_per_cm3": 7.29, "volume_Å3_per_atom": 16.68, "magnetic_order": "ferromagnetic", "kind_of_order_is_decided_in_this_method": false, "net_moment_μB_per_formula_unit": 1.0, "formation_energy_with_spin_orbit_eV_per_atom": -3.334, "band_gap_with_spin_orbit_eV": 1.45, "dimensions_of_bonding": 3, "is_polar": false, "nearest_neighbours_Å": {"U–O": 2.17, "Pa–O": 2.18, "Rb–O": 3.09}, "neighbours": {"Rb": "12 O at 3.09 Å [RbO₁₂ cuboctahedron]", "Pa": "6 O (4 at 2.18 and 2 at 2.20 Å) [PaO₆ octahedron]", "U": "6 O at 2.17 Å [UO₆ octahedron]", "O1": "2 Pa at 2.18 Å (180° apart) and 4 Rb at 3.09 Å", "O2": "1 U at 2.17 Å, 1 Pa at 2.20 Å and 4 Rb at 3.09 Å"}, "shortest_distances_of_other_pairs_Å": {"Rb–Pa": 3.78, "Rb–U": 3.78}, "lowest_mixture_of_other_formulas": [{"formula": "RbPaO3", "space_group": "Pm-3m", "share_of_atoms": 0.75, "formation_energy_eV_per_atom": -3.357, "structure_is_from": "the Materials Project"}, {"formula": "RbUO3", "space_group": "Pm-3m", "share_of_atoms": 0.25, "formation_energy_eV_per_atom": -3.181, "structure_is_from": "the Materials Project"}], "energy_above_that_mixture_meV_per_atom": 1}, "notes_on_the_results": {"notes": ["Another state ties with parallel spins, which are shown by convention.", "Through its 6 O, Pa shares corners with 4 Pa (Pa–O–Pa 180°) and 2 U. Through its 6 O, U shares corners with 6 Pa. That count leaves out Rb.", "The magnetic order is undecided, since the lowest states are too close to rank with confidence. The spins lie 7.6 Å or more apart and hardly couple, so they would be paramagnetic at all but the lowest temperatures.", "Whether the band gap is direct is left open, since the calculated cell is nearly 4 copies of a smaller one, whose bands it folds together. r²SCAN puts the filled 5f levels of uranium too high and the empty ones too low, so the real gap may be much wider than r²SCAN's, as it was by 1.5 to 2 eV in our tests of three dioxides."]}, "run_times": {"relaxation_and_ground_state": ["The learned potential PET-OMat, first guess at the structure, which DFT may not use (20 atoms): 6 s on 4 vCPUs (Intel Xeon).", "r²SCAN single point, 6 runs: from 6 s (20 atoms, 3×3×3 k-mesh, light settings) to 26 s (40 atoms, 16 k-points, spin-polarised, light settings) on 4 vCPUs, summing to 85 s.", "r²SCAN single point, 3 runs (spin-polarised): from 6 s (20 atoms, 6×6×6 k-mesh) to 29 s (40 atoms, 108 k-points) on 16 vCPUs, summing to 53 s.", "r²SCAN relaxation (20 atoms, 3×3×3 k-mesh, spin-polarised, 5 steps): 81 s on 4 vCPUs (Intel Xeon).", "r²SCAN single point with band energies, 2 runs (20 atoms, 6×6×6 k-mesh, spin-polarised): 6 s (bands at 4 k-points) and 24 s (bands at 19 k-points) on 16 vCPUs.", "r²SCAN single point with band energies (20 atoms, 3×3×3 k-mesh, bands at 9 k-points, spin-polarised): 12 s on 4 vCPUs (AMD EPYC).", "r²SCAN+SOC single point with band energies, 2 runs (20 atoms, 3×3×3 k-mesh): 21 s (with a search for the band edges over many further k-points) and 24 s (bands at 9 k-points) on 16 vCPUs (Intel Xeon).", "Together these used 46 vCPU-minutes."]}}